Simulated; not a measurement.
{"step": "Si–Si + HF → Si–F + H–Si", "site": "a vacancy of O", "place": "5.6 Å into the amorphous SiO₂ from interface 1, the Si face, (0001), of 4H-SiC under nitrided SiO₂", "stack": "nitrided SiO₂ on the polar faces of 4H-SiC", "series": ["the reactions of one O vacancy (at O260, a vacancy of O) in a stack of nitrided SiO₂ on the polar faces of 4H-SiC, by the reagent", "the step Si–Si + HF → Si–F + H–Si, at the O vacancy of amorphous SiO₂ in a stack of nitrided SiO₂ on the polar faces of 4H-SiC, by its depth at interface 1, the Si face, (0001), of 4H-SiC under nitrided SiO₂"], "model": "The clean cell has 283 atoms and is 11.1 × 11.1 Å in the plane. It repeats 15 Å of 4H-SiC and 12 Å of amorphous SiO₂, with no vacuum. In the plane the 4H-SiC has r²SCAN's lattice constant (a = 3.078 Å). The film is one small, fully bonded network of about 2.3 g/cm³, which stands in for the glass. It has five N atoms near interface 1, but its band edges and permittivity are taken as the pure oxide's. Interface 1 has six Si–O and five Si–N bonds to the film, with one C adatom on three Si. Interface 2 has three C–Si and three C–O bonds to the film, with eight threefold N atoms in place of C. The cell is one of 48 networks that were annealed by switching bonds under a model of springs, with three H atoms on chosen sorts of site. The learned potential PET-MAD relaxed the lowest, and r²SCAN chose among eight for a low energy, a clean gap, a small field in the channel and a usual density. The cell was aged until 47 anneals and pushes with PET-MAD proposed nothing that r²SCAN put 0.01 eV lower. r²SCAN then relaxed its atoms and its period. A real interface has many local structures, and this is only one.", "method": "Plane-wave PAW DFT in our DFT code, with waves that fade out about a cutoff of 510 eV and end at 561, the one k-point (¼, ¼, ¼) and 0.01 eV of Gaussian smearing. A model of springs sketched routes for this step, with its possible partners and the sides from which they meet. A learned potential followed those, and proposed 3 routes. The meta-GGA r²SCAN took a single point at each one's top, and relaxed the ends of each, with all atoms free in a fixed lattice. It ran a climbing-image nudged elastic band of five inner images on 2 of them, and the one with about the lowest top is given, with a preference for the named bonds and for low ends. The screened hybrid HSE06 then relaxed that route's ends and band again. The values in the double range-separated hybrid HISS are single points on HSE06's structures. The values in r²SCAN+rVV10 and the GGA RPBE are single points on r²SCAN's structures. The periodic images of each stage's fitted dipole are removed by this study's own model of layered dielectrics. Every functional's start, top and end were solved with a search for lower electronic states. This is one step at one site of one model, and another mechanism can be lower. The energies have no vibrations, tunnelling or temperature.", "known_errors": "Against 10 measured activation energies of H₂'s reaction with dangling bonds and of the H's loss, with zero-point terms, HSE06 was 0.35 eV off on average (16% of their size). That missed our marks, but beat predicting no change between like cases. The others' mean misses were: HISS 0.36 eV (17%), r²SCAN 0.39 eV (18%). At the Si and Ge of a channel, its barriers counted from H₂ in the gas were on average 0.33 eV too low (21%), and its energies to free an H atom 0.48 eV too high (18%). Some of the measured barriers count from H₂ dissolved in the oxide, which could move that first error by 0.1 eV (6%) either way. Those are all in Si, SiGe, SiC or SiO₂, and no other material's, passivant's or step's energy was checked. In 162 cases drawn at random, a wider search from another seed found a top over 0.1 eV lower in r²SCAN for 11, by up to 1.05 eV (65% of its barrier). In 124 cases, VASP's r²SCAN barrier on the same structures differed by 0.01 eV on average (0.9%). A site alone was relaxed once from the clean stack's structure, with no search for lower forms. ", "notes": ["In HSE06 the program warned that an end may lie above its minimum, which would make the barrier from it too low.", "In HSE06 and r²SCAN an atom over 5 Å away moves by over 0.4 Å between the ends, so the energies may include a change in the stack itself.", "In HSE06 the path passes a well of at least 1.41 eV, so it is more than one step, and only one of its tops was climbed.", "In r²SCAN the path from the start has to climb at least 1.82 eV out of a well past the top, which is more than its barrier. So no rate is given that way.", "In r²SCAN the path passes a well of at least 1.82 eV, so it is more than one step, and only one of its tops was climbed."], "conventions": "The reaction energy is the end's less the start's. Each is this route's own local minimum, with the reactants or the products side by side, and their lowest form can lie well under it. Atoms keep their numbers in the clean stack, but for added ones and the site's own H, which follow those, and z runs across the layers. Each near atom is given in one periodic image, so a bond may cross the cell's edge. An IAO charge is an atom's charge in our DFT code's intrinsic atomic orbitals.", "bonds_in_HSE06": {"broken": ["Si201–Si212", "F284–H285"], "formed": ["Si201–F284", "Si212–H285"]}, "barrier_eV": {"HSE06": 1.55, "HISS": 1.65, "r²SCAN": 1.44, "r²SCAN+rVV10": 1.44, "RPBE": 1.57}, "reverse_barrier_eV": {"HSE06": 4.12, "HISS": 4.44, "r²SCAN": 4.1, "r²SCAN+rVV10": 4.08, "RPBE": 3.77}, "reaction_energy_eV": {"HSE06": -2.56, "HISS": -2.79, "r²SCAN": -2.67, "r²SCAN+rVV10": -2.64, "RPBE": -2.2}, "eV over the neutral site alone and HF in the gas": {"start": {"HSE06": -0.17, "HISS": -0.23, "r²SCAN": -0.37, "r²SCAN+rVV10": -0.54, "RPBE": 0.16}, "top": {"HSE06": 1.38, "HISS": 1.42, "r²SCAN": 1.07, "r²SCAN+rVV10": 0.91, "RPBE": 1.74}, "end": {"HSE06": -2.73, "HISS": -3.02, "r²SCAN": -3.03, "r²SCAN+rVV10": -3.17, "RPBE": -2.04}}, "agreement_of_the_functionals": {"spread_of_the_barrier": "0.21 eV, or 14% of HSE06's barrier", "all_give_the_reaction_energy_one_sign": true}, "paths": {"HSE06": {"distance_along_it_angstrom": [0.0, 2.26, 4.27, 6.63, 8.13, 10.38, 12.87], "uncorrected_energy_eV": [0.0, 0.35, 1.55, -2.49, -1.23, -1.08, -2.56], "lengths_angstrom": {"Si201–Si212": [2.54, 2.54, 3.0, 3.71, 3.18, 3.67, 3.94], "Si201–F284": [3.69, 3.03, 2.88, 2.75, 2.28, 1.58, 1.57], "Si212–H285": [4.22, 3.02, 1.93, 2.83, 2.27, 1.42, 1.46], "F284–H285": [0.94, 0.94, 1.08, 2.26, 2.09, 1.92, 2.4]}}, "r²SCAN": {"distance_along_it_angstrom": [0.0, 2.26, 4.24, 6.46, 8.2, 10.28, 12.8], "uncorrected_energy_eV": [0.0, 0.34, 1.44, -2.47, -0.66, -1.14, -2.67], "lengths_angstrom": {"Si201–Si212": [2.54, 2.54, 2.98, 3.64, 2.98, 3.65, 3.92], "Si201–F284": [3.69, 3.04, 2.89, 2.76, 2.12, 1.58, 1.57], "Si212–H285": [4.21, 3.01, 1.9, 2.73, 2.02, 1.41, 1.46], "F284–H285": [0.94, 0.95, 1.12, 2.2, 2.05, 1.94, 2.41]}}}, "hydrogen's_vibrations_in_r²SCAN": {"moving_atoms_with_all_others_held": ["H285"], "harmonic_modes_per_cm": {"start": [597, 745, 3486], "top": ["394i", 874, 1509], "end": [815, 928, 2314]}, "zero_point_energy_to_add_eV": {"barrier": {"H": -0.152, "D": -0.107}, "reverse_barrier": {"H": -0.104, "D": -0.073}, "reaction_energy": {"H": -0.048, "D": -0.034}}}, "rates": {"about": "Estimates as (kT/h) exp(−barrier/kT), with any zero-point term above, and with no entropy or tunnelling. They are for atoms that already lie as at that end, so the supply of a reactant isn't in them. A barrier under 0.15 eV has none, nor has a path with no top between its ends, or an end that is held or that lies over a dip. The isotope ratio is from the harmonic partition functions of the modes above. An error of 0.1 eV is a factor of 18 at 125 °C, and of 6 at 400 °C.", "forward at 125 °C": {"log10_per_second": {"HSE06": -4.8, "HISS": -6.0}, "spread_in_decades": 1.2, "rate_over_that_with_D_for_every_moving_H": 4.1}, "forward at 400 °C": {"log10_per_second": {"HSE06": 2.7, "HISS": 1.9}, "spread_in_decades": 0.8, "rate_over_that_with_D_for_every_moving_H": 2.5}, "reverse at 125 °C": {"log10_per_second": {"HSE06": -37.9, "HISS": -42.0, "r²SCAN": -37.7, "r²SCAN+rVV10": -37.4, "RPBE": -33.5}, "spread_in_decades": 8.5, "rate_over_that_with_D_for_every_moving_H": 2.6}, "reverse at 400 °C": {"log10_per_second": {"HSE06": -16.9, "HISS": -19.3, "r²SCAN": -16.8, "r²SCAN+rVV10": -16.6, "RPBE": -14.3}, "spread_in_decades": 5.0, "rate_over_that_with_D_for_every_moving_H": 1.9}}, "electrons_in_HSE06": {"gap of 4H-SiC, eV": 3.13, "start": {"iao_charges": {"F284": -0.51, "H285": 0.46, "Si201": 1.37, "Si212": 1.43}}, "top": {"iao_charges": {"F284": -0.49, "H285": 0.23, "Si201": 1.35, "Si212": 1.65}, "localised orbitals over the valence edge of 4H-SiC": [{"eV": -0.93, "spin": "both", "filling": 1.0, "largest_shares": {"H285": 0.19, "Si201": 0.15, "F284": 0.12, "Si212": 0.06}}]}, "end": {"iao_charges": {"F284": -0.53, "H285": -0.19, "Si201": 1.9, "Si212": 1.58}}}, "ends_in_HSE06": {"start": [{"atom": "F284", "bonds_angstrom": {"H285": 0.939}}, {"atom": "H285", "bonds_angstrom": {"F284": 0.939}}, {"atom": "Si201", "bonds_angstrom": {"O258": 1.61, "O266": 1.635, "O272": 1.653, "Si212": 2.536}, "bond_angles_degrees": [93.4, 102.5, 106.5, 107.2, 115.0, 127.7]}, {"atom": "Si212", "bonds_angstrom": {"O227": 1.636, "O259": 1.64, "O240": 1.642, "Si201": 2.536}, "bond_angles_degrees": [101.7, 103.5, 106.9, 108.1, 117.2, 118.7]}], "end": [{"atom": "F284", "bonds_angstrom": {"Si201": 1.565}}, {"atom": "H285", "bonds_angstrom": {"Si212": 1.458}}, {"atom": "Si201", "bonds_angstrom": {"F284": 1.565, "O266": 1.599, "O258": 1.601, "O272": 1.609}, "bond_angles_degrees": [103.3, 105.8, 108.3, 108.5, 115.1, 115.6]}, {"atom": "Si212", "bonds_angstrom": {"H285": 1.458, "O259": 1.622, "O240": 1.633, "O227": 1.634}, "bond_angles_degrees": [105.8, 108.6, 109.3, 109.9, 111.4, 111.7]}]}, "near_atoms_in_HSE06_angstrom": {"start": {"H285": [1.27, 1.09, -2.51], "F284": [1.28, 1.55, -1.69], "Si201": [0.37, -1.62, -0.06], "Si212": [0.67, 0.29, 1.58], "O266": [0.6, -1.23, -1.63], "O227": [-0.68, 1.03, 2.12], "O239": [-2.77, 0.46, 0.78], "O225": [-2.35, -0.67, -1.55], "O240": [1.65, 1.54, 1.16], "O258": [1.77, -2.31, 0.34], "O272": [-0.77, -2.82, -0.02], "Si216": [-2.12, 0.31, 2.24], "O259": [1.34, -0.48, 2.87], "Si207": [-3.31, 0.38, -0.73], "O276": [-1.76, -1.21, 2.69], "Si199": [0.65, -1.42, -3.21], "O261": [-1.19, 3.1, -1.73], "O247": [0.2, 3.64, 0.48], "Si215": [1.56, 3.17, 1.22], "O268": [1.14, 0.03, -3.85], "O265": [0.94, -3.04, 2.7], "Si209": [3.17, -2.78, -0.24], "N188": [-0.95, -1.76, -3.75], "Si200": [1.76, -1.91, 3.49], "Si214": [-1.28, -4.35, 0.3], "O273": [2.92, -3.6, -1.61], "O226": [0.99, 4.61, -1.7], "O232": [0.7, 3.28, -3.92], "O279": [-0.68, -4.81, 1.71], "O282": [3.14, 3.29, -2.81], "Si210": [1.74, 4.14, -3.02], "Si175": [1.16, 0.19, -5.51]}, "top, those over 0.1 Å from the start": {"H285": [0.0, 0.0, 0.0], "F284": [0.04, 1.07, -0.19], "Si201": [0.38, -1.8, -0.11], "Si212": [0.71, 0.56, 1.7], "O266": [0.68, -1.4, -1.67], "O227": [-0.68, 1.12, 2.31], "O239": [-2.66, 0.51, 0.77], "O240": [1.8, 1.75, 1.5], "O272": [-0.72, -3.0, -0.06], "O261": [-1.11, 3.02, -1.77], "Si215": [1.62, 3.37, 1.32], "O265": [0.8, -2.95, 2.66], "Si214": [-1.26, -4.49, 0.33], "O279": [-0.66, -4.9, 1.76]}, "end, those over 0.1 Å from the start": {"H285": [1.15, 0.22, 0.71], "F284": [-0.62, -1.4, 0.54], "Si201": [0.31, -2.26, -0.38], "Si212": [1.0, 0.74, 2.07], "O266": [0.62, -1.42, -1.71], "O227": [-0.53, 1.21, 2.37], "O239": [-2.5, 0.64, 0.76], "O240": [2.0, 2.03, 2.15], "O272": [-0.47, -3.65, -0.61], "Si216": [-1.98, 0.5, 2.28], "O259": [1.47, -0.35, 3.18], "Si207": [-3.2, 0.39, -0.67], "O276": [-1.75, -1.01, 2.8], "Si199": [0.65, -1.47, -3.3], "O261": [-0.95, 2.67, -1.77], "O247": [0.52, 3.2, 0.41], "Si215": [1.72, 3.47, 1.46], "O265": [0.77, -2.83, 2.74], "Si200": [1.73, -1.88, 3.61], "Si214": [-1.21, -4.8, 0.27], "O279": [-0.57, -4.83, 1.74], "O282": [3.12, 3.28, -2.7]}}, "other_routes_in_r²SCAN": ["Its top lies 1.47 eV under the given one's, and in it Si201–H285 also breaks, Si212–F284 also breaks, Si201–Si212 doesn't change as named and F284–H285 doesn't change as named."], "run_times": ["r²SCAN relaxation in our DFT code (283 atoms): 42 s on 16 vCPUs (AMD EPYC).", "r²SCAN single point with a search for lower states in our DFT code, 2 runs (282 to 283 atoms): 96 to 113 s each on 16 vCPUs (AMD EPYC).", "sketches of the reaction's routes from a model of springs: 6 s on 2 vCPUs (Intel Xeon).", "searches for saddles and their ends with a learned potential, and not DFT (284 atoms): 111 s on one shared H100.", "r²SCAN single point in our DFT code, 3 runs (284 atoms): 39 to 62 s each on 16 vCPUs (AMD EPYC, Intel Xeon, Intel Xeon 6975P-C).", "r²SCAN relaxation of a reaction's end in our DFT code, 3 runs (282 to 284 atoms): 66 to 174 s each on 16 vCPUs (AMD EPYC, Intel Xeon, Intel Xeon 6975P-C).", "r²SCAN relaxation of a reaction's end in our DFT code, 4 runs (284 atoms): 10 to 17 s each on one H100.", "r²SCAN elastic band in our DFT code, 2 runs (284 atoms): 32 to 70 s each on one H100.", "r²SCAN single point with a search for lower states in our DFT code, 3 runs (284 atoms): 11 to 12 s each on one H100.", "HSE06 relaxation in our DFT code (283 atoms): 272 s on 16 vCPUs (AMD EPYC).", "HSE06 single point with a search for lower states in our DFT code, 5 runs (282 to 284 atoms): 31 to 34 s each on one H100.", "HSE06 relaxation of a reaction's end in our DFT code, 3 runs (282 to 284 atoms): 13 to 14 s each on one H100.", "HSE06 elastic band in our DFT code (284 atoms): 136 s on one H100.", "HISS single point with a search for lower states in our DFT code, 4 runs (282 to 284 atoms): 46 to 50 s each on one H100.", "HISS single point with a search for lower states in our DFT code (283 atoms): 56 s on one H200.", "RPBE single point with a search for lower states in our DFT code, 3 runs (284 atoms): 10 to 11 s each on one H100.", "RPBE single point with a search for lower states in our DFT code, 2 runs (282 to 283 atoms): 78 to 116 s each on 16 vCPUs (AMD EPYC).", "r²SCAN+rVV10 single point with a search for lower states in our DFT code, 3 runs (284 atoms): 11 to 12 s each on one H100.", "r²SCAN+rVV10 single point with a search for lower states in our DFT code, 2 runs (282 to 283 atoms): 98 to 126 s each on 16 vCPUs (AMD EPYC).", "r²SCAN displacements of hydrogen in our DFT code, 3 runs (284 atoms): 191 to 250 s each on 16 vCPUs (AMD EPYC 9755, Intel Xeon 6975P-C)."]}